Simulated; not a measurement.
{"material": "amorphous Ta₆₃Ge₂₁Si₉W₇ oxide", "family": "optical oxide films and glasses", "design": {"base": "Ta", "second": "W", "second_percent": 7, "third": "Ge", "third_percent": 21, "fourth": "Si", "fourth_percent": 9}, "nominal_atomic_percent": {"Ge": 6.2, "O": 70.46, "Si": 2.66, "Ta": 18.61, "W": 2.07}, "method": "One cell of this glass, which learned potentials quenched from the melt and DFT then relaxed. One cell's values scatter about the glass's. Springs kept the hot anions from pairing. So fast a quench leaves more disorder than a real glass has, and the composition may really crystallise or unmix. VASP then calculated the cells in r²SCAN+rVV10 at one k-point, without spin. A cell counts as relaxed if no force is over 0.15 eV/Å. A learned potential proposes how the ions follow a strain or a field, and directions in which it slides are pinned. That can leave one cell's modulus a fifth too high. The moduli are Voigt's averages, an upper bound. Neighbours are counted within 1.32 times the cation's usual distance to its three nearest anions, and their means are over the cations. The mean bond length averages each kind of bond's median. The formation energy is from the elements' crystals and molecules, whose runs had their own cutoff and k-meshes, with no correction. The electrons' responses are plain r²SCAN's. The spectrum is of independent electrons on a finer mesh, with the empty bands raised by HSE06's shift. Tauc's line is fitted where α is 30,000 to 200,000 per cm, and no gap is given where it ends well below the cells' lowest transitions. The index is at 633 nm, from ε∞ in a finite field, with that spectrum's dispersion.", "check_against_measurements": {"summary": "Against measurements on dense films and bulk glasses of oxides and oxynitrides, this method's mean error, and its root-mean-square error in a change, were: density 1% low and 5% (45 cases); Young's modulus 18% low and 21% (29 cases); index 1% high and 3% (34 cases); dielectric constant κ 3% low and 37% (76 cases); Tauc gap 13% low and 23% (31 cases, and 1 with no value). Over amorphous materials of all sorts, they were 1% high and 2% for 50 bond lengths, and 1% high and 13% for 53 coordination numbers. No formation energy or thermal conductivity was compared.", "properties": {"density": {"bar": "met", "least_change_taken_as_resolved": "12%"}, "Young's modulus": {"bar": "missed, with an error in a change of 21% (23% among films), against a bar of 11% and 64% for predicting no change", "least_change_taken_as_resolved": "26%"}, "refractive index": {"bar": "missed, with an error in a change of 4.1% among films, against a bar of 3.5% and 19% for predicting no change", "least_change_taken_as_resolved": "7%"}, "dielectric constant κ": {"bar": "missed, with an error in a change of 37% (45% among films), against a bar of 15% and 90% for predicting no change", "least_change_taken_as_resolved": "57%"}, "Tauc gap": {"bar": "missed, with an error in a change of 23%, against a bar of 9% and 39% for predicting no change", "least_change_taken_as_resolved": "26%"}, "mean bond length": {"bar": "missed, with an error in a change of 2.7% among films, against a bar of 2% and 22% for predicting no change", "least_change_taken_as_resolved": "4%"}, "mean coordination number": {"bar": "missed, with an error in a change of 13% (15% among films), against a bar of 10% and 69% for predicting no change", "least_change_taken_as_resolved": "17%"}}}, "atoms_in_the_cell": {"Ge": 6, "O": 69, "Si": 3, "Ta": 18, "W": 2}, "density_g_per_cm3": 6.214, "youngs_modulus_gpa": 76.221, "mean_coordination": 4.931, "mean_bond_length_angstrom": 1.872, "formation_energy_ev_per_atom": -2.699, "bulk_modulus_gpa": 46.727, "shear_modulus_gpa": 31.031, "failures": [], "structure_from_the_learned_potential": {"cubic_cell_side_angstrom": 11.282, "positions_angstrom": {"Ge": [[3.481, 8.183, 9.89], [11.19, 5.871, 0.477], [0.944, 7.464, 3.048], [5.607, 3.943, 9.462], [8.386, 10.543, 9.246], [4.089, 10.993, 3.813]], "O": [[9.671, 9.689, 9.949], [1.575, 4.325, 8.752], [5.811, 6.723, 7.672], [7.227, 5.6, 5.75], [4.046, 2.033, 5.956], [4.121, 7.382, 5.05], [1.556, 2.794, 6.582], [4.201, 4.691, 4.267], [0.41, 9.348, 0.206], [5.541, 1.757, 0.841], [4.965, 8.649, 9.153], [3.088, 10.917, 5.272], [10.307, 6.29, 10.304], [8.33, 10.959, 4.522], [6.845, 8.264, 5.773], [10.212, 4.632, 1.269], [8.756, 0.59, 8.231], [4.759, 10.482, 0.367], [2.183, 0.522, 7.344], [4.042, 9.491, 2.884], [4.052, 4.295, 10.188], [6.905, 9.321, 1.689], [8.159, 6.197, 0.573], [0.53, 9.541, 5.491], [2.489, 6.603, 2.819], [8.558, 2.946, 1.611], [0.471, 2.779, 10.398], [0.019, 2.341, 1.858], [7.621, 0.569, 2.16], [4.435, 0.233, 8.932], [6.597, 2.314, 4.019], [5.953, 2.26, 9.65], [2.596, 2.74, 0.996], [8.164, 5.663, 8.189], [2.846, 6.639, 9.243], [8.473, 8.446, 3.611], [11.251, 8.874, 8.017], [10.091, 10.257, 2.118], [10.857, 0.64, 6.572], [0.909, 0.788, 4.065], [1.282, 0.098, 1.527], [11.161, 7.065, 1.739], [0.464, 7.017, 4.628], [2.658, 2.188, 9.399], [5.929, 4.171, 7.73], [3.525, 1.02, 2.874], [8.61, 5.827, 3.559], [6.66, 5.03, 10.286], [0.464, 0.334, 9.215], [0.201, 6.055, 7.399], [4.68, 9.786, 6.801], [3.977, 7.892, 0.269], [10.486, 2.619, 8.04], [9.074, 3.708, 10.294], [2.042, 3.135, 3.858], [7.488, 9.397, 8.228], [2.983, 5.049, 6.572], [6.583, 4.254, 2.113], [8.561, 1.928, 6.088], [9.611, 0.96, 11.152], [2.193, 9.289, 9.571], [5.321, 7.087, 2.529], [5.723, 11.099, 4.351], [7.108, 11.054, 10.34], [2.074, 7.556, 6.902], [1.139, 9.168, 2.8], [6.089, 0.775, 6.809], [9.572, 7.485, 6.122], [1.489, 5.242, 0.133]], "Si": [[0.39, 10.053, 1.647], [6.786, 5.486, 7.289], [9.626, 1.511, 7.24]], "Ta": [[1.113, 11.273, 5.674], [2.334, 3.664, 10.679], [8.176, 7.165, 4.991], [8.346, 10.158, 2.766], [0.321, 9.829, 9.632], [7.102, 0.964, 5.23], [8.556, 5.415, 10.027], [1.712, 1.746, 2.436], [2.935, 3.411, 5.447], [5.072, 8.948, 1.439], [8.336, 4.982, 1.95], [6.805, 2.293, 2.11], [1.067, 2.043, 8.388], [4.203, 0.305, 7.058], [10.195, 2.543, 0.288], [0.22, 7.849, 6.409], [5.983, 8.602, 7.496], [5.496, 0.621, 10.507]], "W": [[4.095, 6.395, 3.671], [1.965, 5.879, 7.818]]}}, "structure_relaxed_by_dft": {"cubic_cell_side_angstrom": 11.194, "positions_angstrom": {"Ge": [[3.535, 8.11, 9.799], [11.101, 5.862, 0.457], [0.987, 7.34, 3.065], [5.586, 3.941, 9.421], [8.467, 10.821, 9.497], [4.031, 10.856, 3.771]], "O": [[9.649, 9.685, 10.049], [1.63, 4.287, 8.7], [5.882, 6.809, 7.762], [6.961, 5.637, 5.638], [4.008, 1.946, 5.801], [4.158, 7.209, 5.028], [1.571, 2.743, 6.517], [4.203, 4.534, 4.145], [0.527, 9.052, 0.223], [5.331, 1.791, 0.904], [5.053, 8.726, 9.253], [3.04, 10.724, 5.236], [10.26, 6.328, 10.182], [8.309, 10.868, 4.477], [6.919, 8.338, 5.85], [10.149, 4.53, 1.157], [8.628, 0.659, 8.116], [4.614, 10.414, 0.423], [2.168, 0.476, 7.288], [4.007, 9.328, 2.893], [4.057, 4.226, 10.223], [6.861, 9.285, 1.61], [8.153, 6.237, 0.541], [0.42, 9.424, 5.48], [2.545, 6.521, 2.769], [8.41, 2.938, 1.496], [0.407, 2.77, 10.347], [11.023, 2.116, 1.773], [7.55, 0.624, 2.145], [4.39, 0.275, 8.847], [6.496, 2.37, 4.007], [5.968, 2.272, 9.63], [2.452, 2.74, 1.027], [8.124, 5.545, 8.01], [3.049, 6.536, 9.101], [8.367, 8.393, 3.54], [11.091, 8.721, 8.009], [10.034, 10.154, 2.007], [10.803, 0.681, 6.579], [0.836, 0.708, 4.013], [1.293, 0.015, 1.43], [11.021, 6.913, 1.842], [0.557, 6.864, 4.648], [2.606, 2.13, 9.381], [5.764, 4.221, 7.672], [3.399, 0.978, 2.872], [8.533, 5.758, 3.513], [6.631, 5.086, 10.195], [0.457, 0.292, 9.172], [0.244, 5.943, 7.354], [4.693, 9.68, 6.804], [3.929, 7.762, 0.287], [10.417, 2.666, 7.985], [8.996, 3.742, 10.131], [1.889, 3.105, 3.78], [7.557, 9.505, 8.422], [2.978, 4.985, 6.422], [6.491, 4.285, 2.05], [8.525, 1.988, 5.971], [9.286, 0.982, 10.706], [2.22, 9.167, 9.428], [5.405, 7.019, 2.515], [5.68, 11.023, 4.256], [6.963, 11.03, 10.422], [2.071, 7.519, 6.882], [1.137, 9.053, 2.832], [6.081, 0.762, 6.734], [9.486, 7.297, 6.039], [1.5, 5.288, 0.096]], "Si": [[0.425, 9.869, 1.608], [6.669, 5.506, 7.219], [9.541, 1.573, 7.169]], "Ta": [[1.087, 11.129, 5.638], [2.297, 3.665, 10.595], [8.046, 7.13, 4.927], [8.289, 10.107, 2.697], [0.334, 9.68, 9.585], [7.071, 0.974, 5.151], [8.515, 5.459, 9.863], [1.595, 1.672, 2.394], [2.907, 3.345, 5.308], [5.034, 8.849, 1.411], [8.272, 4.973, 1.874], [6.657, 2.328, 2.1], [1.054, 1.981, 8.296], [4.188, 0.272, 6.976], [10.01, 2.501, 0.196], [0.175, 7.712, 6.391], [6.126, 8.693, 7.612], [5.341, 0.649, 10.481]], "W": [[4.158, 6.272, 3.609], [2.04, 5.825, 7.721]]}}, "run_times": ["melt and quench on the learned potential PET-MAD-S 1.6 (with VASP's single points, to correct its pressure), 6 runs (98 to 102 atoms): 7,966 to 12,409 s each on 4 vCPUs (AMD EPYC).", "r²SCAN+rVV10 relaxation in VASP, 6 runs (98 to 102 atoms): 1,516 to 6,147 s each on 16 vCPUs (AMD EPYC).", "r²SCAN response to a field in VASP, 4 runs (98 to 102 atoms): 1,502 to 3,665 s each on 16 vCPUs (AMD EPYC, Intel Xeon).", "r²SCAN+rVV10 force constants in VASP, 4 runs (98 to 102 atoms): 951 to 1,950 s each on 16 vCPUs (AMD EPYC).", "r²SCAN+rVV10 elastic constants in VASP, 6 runs (98 to 102 atoms): 2,055 to 3,442 s each on 16 vCPUs (AMD EPYC).", "HSE06 levels in VASP, 4 runs (98 to 102 atoms): 296 to 512 s each on 16 vCPUs (AMD EPYC).", "r²SCAN optical spectrum in VASP, 4 runs (98 to 102 atoms): 635 to 1,153 s each on 16 vCPUs (AMD EPYC)."]}